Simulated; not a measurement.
{"formula": "Y3Cu2Au", "space_group": "P-3m1", "property": "plasma frequency and Fermi velocity", "method": {"name": "r²SCAN", "program": "The DFT code and BoltzTraP2 26.3.1", "known_error": "In our tests on 28 metals, its plasma frequencies missed the measured ones by 13% in the median and were mostly too high, most of all in the magnets Fe and FeSn, at 1.7 and 2.6 times the measured."}, "notes": ["BoltzTraP2 interpolated the bands from 1593 irreducible k-points. The sums over the Fermi surface are at 300 K, without spin–orbit coupling. The plasma frequency is Drude's, unscreened. All electrons are taken to have one mean free path λ, which isn't calculated. Correlations that make electrons heavier are left out."], "structure": {"cell": {"a": 4.96, "c": 12.185}, "sites": [["Y", "2c", 0, 0, 0.2451], ["Y", "2d", "1/3", "2/3", 0.0802], ["Y", "2d", "1/3", "2/3", 0.5843], ["Cu", "1a", 0, 0, 0], ["Cu", "1b", 0, 0, 0.5], ["Cu", "2d", "1/3", "2/3", 0.8389], ["Au", "2d", "1/3", "2/3", 0.333]], "relaxed_in": "r²SCAN", "starting_structure": "a calculated one from the Alexandria database"}, "values": {"plasma_frequency_eV": 4.31, "rms_fermi_velocity_1e5_m_per_s": 5.42, "resistivity_times_mean_free_path_1e-16_ohm_m2": 14.8, "lowest_plasma_frequency_eV": 4.19, "highest_plasma_frequency_eV": 4.37, "resistivity_times_mean_free_path_along_best_axis_1e-16_ohm_m2": 14.5, "resistivity_times_mean_free_path_along_worst_axis_1e-16_ohm_m2": 15.4}, "ground_state": {"method": "r²SCAN", "program": "dft", "energy_above_hull_meV_per_atom": 28, "magnetic_order": "none"}, "notes_on_the_results": {"notes": ["The plasma frequency is 4.37 eV in the ab plane and 4.19 along c, with a root mean square of 4.31. On their own k-mesh, these sums have 0.52 states per eV and atom at the Fermi level.", "The resistivity times λ is 14.5 × 10⁻¹⁶ Ω m² in the ab plane and 15.4 along c, with a harmonic mean of 14.8."]}, "run_times": {"this_property": ["r²SCAN single point with band energies, 10 runs (12 atoms, 243 k-points): from 16 s (bands at 50 k-points) to 76 s (bands at 619 k-points) on 16 vCPUs (Intel Xeon), summing to 6.5 min.", "BoltzTraP2, band interpolation and Boltzmann transport, 5 runs (12 atoms, 9 bands): from 3 s (50 irreducible k-points) to 16 s (1,593 irreducible k-points) on 4 vCPUs (AMD EPYC), summing to 33 s.", "Together these used 1.8 vCPU-hours."]}}